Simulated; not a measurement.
{"formula": "PbSnO4", "space_group": "Cmmm", "property": "spin–orbit splittings at the band edges", "method": {"name": "r²SCAN with spin–orbit coupling", "program": "dft", "known_error": "In our tests on 11 semiconductors with no atom heavier than tellurium, r²SCAN's split-off energies were typically 5% under the measured ones (in Carrier and Wei, arXiv:cond-mat/0403409), while its gaps are usually too narrow, and its spin splittings have had only one test against measurement (Sakano et al., arXiv:1205.3005)."}, "notes": ["The bands, and so the gap, were made self-consistent with spin–orbit coupling, with no atom moved.", "The crystal has an inversion, which with time reversal keeps every level twofold, so no band's spins are split.", "The remaining notes are on the crystal's structure and ground state.", "The gap of an oxide of Zn, Cd, In or tetravalent Sn in r²SCAN is often half the real one."], "values": {"r²SCAN_gap_without_the_coupling_eV": 0.24, "r²SCAN_gap_with_the_coupling_eV": 0.27, "valence_top_at": "Γ", "conduction_bottom_at": "Γ", "valence_spin_splitting_meV": 0, "valence_spin_splitting_coefficient_α_eV_Å": 0, "conduction_spin_splitting_meV": 0, "conduction_spin_splitting_coefficient_α_eV_Å": 0}, "structure": {"cell": {"a": 6.885, "b": 6.914, "c": 3.291}, "sites": [["Pb", "2a", 0, 0, 0], ["Sn", "2c", 0.5, 0, 0.5], ["O", "4h", 0.2017, 0, 0.5], ["O", "4i", 0, 0.3143, 0]], "relaxed_in": "r²SCAN", "starting_structure": "a calculated one, made by putting other elements into a structure from the Materials Project or the Crystallography Open Database and relaxing it with the learned potential PET-OMat"}, "ground_state": {"method": "r²SCAN", "program": "dft", "energy_above_hull_meV_per_atom": 17, "magnetic_order": "none"}, "notes_on_the_results": {"notes": ["Without the coupling, neither edge is a threefold level that lies clear of the other bands, so no split-off energy is given."]}, "run_times": {"this_property": ["r²SCAN+SOC single point with band energies (6 atoms, 180 k-points, with a search for the band edges over many further k-points): 8 s on 16 vCPUs (Intel Xeon)."]}}